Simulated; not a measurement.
{"formula": "HgAl2Te3Se", "space_group": "P1", "property": "refractive index and optical absorption", "method": {"name": "r²SCAN+rVV10 by independent particles, moved to HSE06's gap, without excitons, local fields, phonons or spin–orbit coupling", "program": "dft", "known_error": "In our tests on 54 crystals with direct gaps over 1.2 eV, it missed the refractive index measured below the gap by 3% on average, while Abbe numbers were about a quarter too high, and absorption near the edge was often only half the measured."}, "notes": ["If p, d or f levels of Hg and Te form a band edge, spin–orbit coupling mixes them, which can shrink the spread between polarisations.", "The onsets share the error of HSE06's gap. In our tests on 150 semiconductors to which it gave 1 to 4 eV, HSE06 missed the measured gap by 0.3 eV on average, and was up to about 1 eV too narrow in ionic ones.", "The remaining notes are on the crystal's structure and ground state.", "The gap in r²SCAN+rVV10 is typically 20 to 30% too narrow, by our tests.", "With spin–orbit coupling a gap in r²SCAN+rVV10 is usually too narrow, so it needn't be nearer the real one than the gap without."], "caution": "Some of these results are doubtful; see the notes after them.", "values": {"refractive_index_at_long_wavelengths": 2.78, "electronic_permittivity": 7.74, "refractive_index_at_589_nm": 3.24, "refractive_index_at_589_nm_by_polarisation": {"at 49° from a": 3.13, "at 18° from c": 3.15, "at 45° from a": 3.42}, "birefringence_at_long_wavelengths": 0.105, "birefringence_at_589_nm": 0.293, "abbe_number": null, "onset_of_direct_absorption_at_1_per_μm_eV": 2.07, "onset_above_band_gap_eV": 0.09, "onset_of_direct_absorption_at_10_per_μm_eV": 2.73, "direct_absorption_at_589_nm_per_μm": 1.4, "efficiency_of_an_ideal_solar_cell_0.5_μm_thick_by_direct_absorption_percent": 20.1}, "structure": {"cell": {"a": 6.076, "b": 6.1, "c": 7.15, "alpha": 114.96, "beta": 113.85, "gamma": 91.15}, "sites": [["Hg", "1a", 0, 0, 0], ["Al", "1a", 0.2642, 0.7349, 0.4946], ["Al", "1a", 0.4974, 0.4957, 0.0179], ["Te", "1a", 0.1209, 0.5816, 0.7289], ["Te", "1a", 0.6145, 0.1437, 0.7284], ["Te", "1a", 0.8744, 0.8822, 0.291], ["Se", "1a", 0.4022, 0.3995, 0.2735]], "relaxed_in": "r²SCAN+rVV10", "starting_structure": "a calculated one from the Open Quantum Materials Database"}, "ground_state": {"method": "r²SCAN+rVV10", "program": "dft", "energy_above_hull_meV_per_atom": 19, "magnetic_order": "none"}, "notes_on_the_results": {"notes": ["Every transition is moved up by 0.42 eV, which makes the least direct gap 2.00 eV, as in HSE06. The band gap in HSE06 is 1.98 eV, and without phonons nothing is absorbed between the two.", "The transition across r²SCAN+rVV10's least direct gap, at Γ, is allowed: its Kane energy 2|p|²/m is 4.87 eV, as a mean over polarisations. That is summed over the 2 transitions within about 0.03 eV of the lowest.", "Some polarisation reaches 1 per μm at 2.04 eV, and at 2.29 eV all of them do, a spread of 0.25 eV. The first polarisation lies at 4° from a and the last at 25° from c, 90° apart.", "Up to 9 eV, the mean ε₂, smoothed by 0.1 eV, has peaks of 7.4 at 3.1 eV, 9.7 at 4.0 eV and 11 at 5.2 eV.", "Light of 589 nm lies above the direct gap, so the index there is the real part of a complex one, which we haven't tested and which can change fast with the wavelength. The mean index rises by 0.3763 from 656 to 486 nm, for an Abbe number of 6.0, which doesn't count, since the crystal absorbs at or near those wavelengths.", "Sunlight (AM1.5G) offers 15.1 mA/cm² above the band gap of 1.98 eV, of which a film 500 nm thick on a mirror, with no reflection at its front, absorbs 13.0. With only the radiative loss of a perfect absorber with that gap, a film's efficiency would be 20.1%.", "Spin–orbit coupling, which is left out, narrows the least direct gap by 0.24 eV, and may move the onsets by as much. The absorption at 589 nm could then be much stronger."]}, "run_times": {"this_property": ["HSE06 single point with band energies (7 atoms, 48 k-points, bands at 6 k-points): 25 s on 16 vCPUs (Intel Xeon).", "r²SCAN+rVV10 single point with independent-particle optics (7 atoms, 100 k-points, 83 bands, k·p interpolation between the k-points): 91 s on 4 vCPUs (Intel Xeon).", "r²SCAN+rVV10 single point with independent-particle optics (7 atoms, 100 k-points, 1 k-point for the optics, 14 empty bands): 65 s on 4 vCPUs (Intel Xeon).", "Together these used 17 vCPU-minutes."]}}